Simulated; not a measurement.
{"formula": "ZnGeP2", "space_group": "I-42d", "property": "the gap in a hybrid whose share of exact exchange follows the crystal's screening", "method": {"name": "a dielectric-dependent hybrid, starting from the crystal as relaxed in r²SCAN", "program": "dft", "run_in": "DD-r²SCANH with spin–orbit coupling", "in_general": "DD-r²SCANH is r²SCAN with a share 1/ε∞ of exact exchange at every range. Elements beyond Ni bring spin–orbit coupling, except beside some lanthanides. Zero-point motion, narrowing wide gaps by up to 1 eV, is omitted. Allowing for both, over 39 solids (Riemelmoser et al., 2026, Nat. Commun. 17, 8323) its mean error was 0.1 eV for gaps under 4.5 eV and 0.4 above. HSE06 rivals it only below 2 eV. The DFT code gives the permittivity and the levels, and our own scripts find the band edges among them.", "caveats": ["This hybrid has no fitted number, but its authors chose r²SCAN as its base by agreement with measured band gaps, and this crystal may have been among those compared."]}, "notes": ["The DFT code calculated the crystal as relaxed in r²SCAN, with no atom moved, in the dielectric-dependent hybrid DD-r²SCANH, which here is r²SCAN with 9.5% exact exchange at every range."], "structure": {"cell": {"a": 5.447, "c": 10.73}, "sites": [["Zn", "4a", 0, 0, 0], ["Ge", "4b", 0, 0, 0.5], ["P", "8d", 0.2542, 0.25, 0.125]], "relaxed_in": "r²SCAN", "starting_structure": "a measured one from the Crystallography Open Database"}, "values": {"band_gap_by_DD-r²SCANH_in_eV": 1.88, "excess_of_the_least_direct_gap_over_the_band_gap_by_DD-r²SCANH_in_eV": 0.18, "electronic_permittivity_by_r²SCAN": 10.57}, "notes_on_the_results": {"notes": ["That share is the inverse of the electronic permittivity, which by perturbation theory in r²SCAN is 10.6, the mean of the principal values 10.5, 10.5 and 10.7.", "Band gap in DD-r²SCANH, with spin–orbit coupling: 1.88 eV, indirect, from Γ to a point near k = (0.14, 0, 1). The least direct gap is 2.06 eV, at Γ. Without the coupling the band gap is 1.89 eV. Here k is in the reciprocal axes of the conventional cell."]}, "run_times": {"this_calculation": ["r²SCAN DFPT permittivity and Born charges with their ground state (8 atoms, 5×5×5 k-mesh, 6×6×6 k-mesh for the field's response in a reduced basis): 2.5 min on 16 vCPUs (Intel Xeon).", "r²SCAN-based global hybrid single point with band energies (8 atoms, 5×5×5 k-mesh, bands at 4 k-points): 34 s on 16 vCPUs (AMD EPYC).", "r²SCAN+SOC single point with band energies (8 atoms, 36 k-points, with a search for the band edges over many further k-points): 1.7 min on 16 vCPUs (Intel Xeon).", "r²SCAN-based global hybrid+SOC single point with band energies (8 atoms, 5×5×5 k-mesh, bands at 1 k-point): 3.2 min on 16 vCPUs (AMD EPYC).", "Together these used 2.1 vCPU-hours."]}}